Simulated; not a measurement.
{"formula": "Li3Mn3CrO8", "space_group": "C2/m", "property": "electric field gradients and quadrupole couplings", "method": {"name": "r²SCAN+U (U = 1.7 eV on Mn and 1 eV on Cr)", "program": "dft", "known_error": "In our tests on 74 crystals, none a known magnet or with a U, 83 quadrupole couplings lay typically 10% from the measured ones, but small ones can be far off, and in four salts with nearly degenerate d orbitals Fe's Mössbauer splittings were mostly 1.6 to 3 times too large."}, "notes": ["The gradients are for atoms at rest. Vzz is the tensor's principal value of largest size. A coupling is the size of eQVzz/h, for the isotope's tabulated quadrupole moment Q (Stone, IAEA, INDC(NDS)-0833, 2021). A site's number counts its element's sites in the structure's order.", "The gradients are those of the magnetic state, whose order, uneven filling of the orbitals or slight distortion can give a site a gradient or an asymmetry that the structure's symmetry forbids. Where it makes a site's atoms differ, the largest is given. An NQR line leaves out the hyperfine field of that order, which would split it.", "The remaining notes are on the crystal's structure and ground state.", "In our tests on oxides, the gap in r²SCAN with a U missed measured ones by 0.5 eV on average, and was about as often too wide as too narrow.", "r²SCAN+U can choose the wrong magnetic order, or give one to a crystal that really has none."], "caution": "Some of these results are doubtful; see the notes after them.", "structure": {"cell": {"a": 10.017, "b": 5.885, "c": 6.022, "beta": 126.38}, "sites": [["Li", "2a", 0, 0, 0], ["Li", "4e", 0.25, 0.25, 0], ["Mn", "2d", 0, 0.5, 0.5], ["Mn", "4f", 0.25, 0.25, 0.5], ["Cr", "2c", 0, 0, 0.5], ["O", "4i", 0.2422, 0, 0.7018], ["O", "4i", 0.2642, 0, 0.2484], ["O", "8j", 0.0085, 0.254, 0.2927]], "relaxed_in": "r²SCAN+U (U = 1.7 eV on Mn and 1 eV on Cr)", "starting_structure": "a calculated one from the Alexandria database"}, "values": {"sites": {"Li1": {"Vzz_1e21_V_per_m2": -0.112, "asymmetry": 0.93, "isotope": "7Li", "quadrupole_coupling_size_MHz": 0.108, "highest_NQR_line_MHz": 0.061}, "Li2": {"Vzz_1e21_V_per_m2": 0.156, "asymmetry": 0.81, "isotope": "7Li", "quadrupole_coupling_size_MHz": 0.15, "highest_NQR_line_MHz": 0.083}, "Mn1": {"Vzz_1e21_V_per_m2": -4.77, "asymmetry": 0.38, "Vzz_axis": "towards a neighbouring O", "isotope": "55Mn", "quadrupole_coupling_size_MHz": 38.0, "highest_NQR_line_MHz": 11.1}, "Mn2": {"Vzz_1e21_V_per_m2": -4.54, "asymmetry": 0.65, "Vzz_axis": "at 89° to its shortest bond (to O)", "isotope": "55Mn", "quadrupole_coupling_size_MHz": 36.3, "highest_NQR_line_MHz": 10.2}, "Cr": {"Vzz_1e21_V_per_m2": -2.26, "asymmetry": 0.89, "isotope": "53Cr", "quadrupole_coupling_size_MHz": 8.21, "highest_NQR_line_MHz": 4.61}, "O1": {"Vzz_1e21_V_per_m2": -3.81, "asymmetry": 0.26, "isotope": "17O", "quadrupole_coupling_size_MHz": 2.36, "highest_NQR_line_MHz": 0.698}, "O2": {"Vzz_1e21_V_per_m2": 5.63, "asymmetry": 0.14, "isotope": "17O", "quadrupole_coupling_size_MHz": 3.48, "highest_NQR_line_MHz": 1.04}, "O3": {"Vzz_1e21_V_per_m2": 4.62, "asymmetry": 0.89, "isotope": "17O", "quadrupole_coupling_size_MHz": 2.86, "highest_NQR_line_MHz": 0.77}}}, "ground_state": {"method": "r²SCAN+U", "program": "dft", "energy_above_hull_meV_per_atom": 81, "magnetic_order": "antiferromagnetic", "kind_of_order_is_decided_in_this_method": false}, "notes_on_the_results": {"notes": ["By Löwdin's projections, Mn1's d orbitals hold 4.99 electrons, and dxy + dx²−y² − (dxz + dyz)/2 − dz² is −0.08, with z along the axis of Vzz; Mn2's d orbitals hold 5.07 electrons, and dxy + dx²−y² − (dxz + dyz)/2 − dz² is −0.42, with z along the axis of Vzz. These counts move charge from anions to cations, so they compare only between sites with like neighbours, and to about 0.03 electron. A positive imbalance makes Vzz more positive, but uneven p orbitals, which aren't counted, often outweigh it.", "Where the asymmetry is near 1, Vzz's sign and axis say little.", "The remaining notes are on the crystal's structure and ground state.", "The magnetic order is undecided, since the lowest states are too close to rank with confidence.", "The electrons with a U may settle in several states, and this is the lowest that a search found in this cell."]}, "run_times": {"this_property": ["r²SCAN+U single point with electric field gradients (30 atoms, 147 k-points, spin-polarised): 47 s on 16 vCPUs (Intel Xeon).", "r²SCAN+U single point (30 atoms, 147 k-points, spin-polarised): 88 s on 16 vCPUs (Intel Xeon).", "Together these used 36 vCPU-minutes."]}}